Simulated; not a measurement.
{"material": "MoSeS on HfSeS", "family": "stacked monolayers of transition-metal dichalcogenides", "design": {"first": "HfSeS", "second": "MoSeS"}, "what": "The band offsets of one monolayer on another. The barrier for an electron is the second sheet's conduction edge less the first's, and for a hole the first's valence edge less the second's. Where a sheet's two faces are of different elements, the one named last faces the other sheet. A polar sheet's free structure may be given either way up. No sheet's stability was tested. Structures are Cartesian, in Å.", "method": "Each free sheet is relaxed in r²SCAN+rVV10 within its structure type, after a rough relaxation in PBEsol. Its band edges against the vacuum are HSE06's, with r²SCAN's shift by spin–orbit coupling. A slightly strained common cell, relaxed in r²SCAN+rVV10, adds the dipole that joining makes. It stands for a twisted or incommensurate stack, on which the spacing and binding depend. The sheets' mixing of states and screening of each other are left out, as are excitons, and an alloy is one ordered cell. All is in VASP, without spin polarisation.", "check_against_measurements": {"summary": "Five measured barriers for electrons, all between dichalcogenides of Mo, W or Pt, were missed by 0.07 eV on average, and the difference between two that share a sheet by 0.13 eV, against 0.29 for predicting no change. Three are differences of excitons' energies that neglect their binding, so are probably too small (Baranowski 2017, Catanzaro 2023, Zhao 2024), one is converted from a valence offset (Li 2021, with Goryca 2019's gaps), and the only one from tunnelling spectra was missed by 0.26 eV (Zhang 2025). No polar sheet, no sheet of Zr, Hf or Pd, and no gap or binding energy was checked.", "properties": {"barrier for electrons": {"bar": "missed, with only five measured junctions and four independent changes, where it asks for six of each (their error in a change was 0.13 eV, against 0.29 for predicting none)", "least_change_taken_as_resolved": "0.3 eV"}}, "failed": {"barrier for holes": "an error in a change of 1.12 eV, against a bar of 0.35 and 1.07 for predicting no change, mostly through three doubtful measurements among nine"}}, "caution": "Some of these results are doubtful; see the notes after them.", "first": {"name": "HfSeS", "formula": "HfSeS", "structure_type": "octahedra, like CdI₂", "edges_against_the_facing_vacuum_eV": {"r2SCAN": {"valence": -6.076, "conduction": -4.917}, "HSE06": {"valence": -6.325, "conduction": -4.769}, "HSE06_with_spin_orbit_shift": {"valence": -6.178, "conduction": -4.767}}, "edges_in_this_cell's_zone": ["Γ", "M"], "gap_eV": 1.411, "least_direct_gap_eV": 2.289, "vacuum_rise_from_far_to_facing_side_eV": -0.069, "before_relaxing": {"symbols": ["S", "Hf", "Se"], "cell": [[3.6465, 0.0, 0.0], [-1.82325, 3.157962, 0.0], [0.0, 0.0, 17.129279]], "positions": [[-0.0, 2.105308, 7.0], [0.0, 0.0, 8.438812], [1.82325, 1.052654, 10.129279]]}, "relaxed": {"symbols": ["S", "Hf", "Se"], "cell": [[3.689182, 0.0, 0.0], [-1.844591, 3.194925, 0.0], [0.0, 0.0, 16.992775]], "positions": [[-0.0, 2.12995, 7.0], [-0.0, 0.0, 8.385896], [1.844591, 1.064975, 9.992775]]}}, "second": {"name": "MoSeS", "formula": "MoSeS", "structure_type": "trigonal prisms, like MoS₂", "edges_against_the_facing_vacuum_eV": {"r2SCAN": {"valence": -6.197, "conduction": -4.538}, "HSE06": {"valence": -6.444, "conduction": -4.41}, "HSE06_with_spin_orbit_shift": {"valence": -6.354, "conduction": -4.416}}, "edges_in_this_cell's_zone": ["K", "K"], "gap_eV": 1.938, "least_direct_gap_eV": 1.938, "vacuum_rise_from_far_to_facing_side_eV": 0.748, "before_relaxing": {"symbols": ["S", "Mo", "Se"], "cell": [[3.1571, 0.0, 0.0], [-1.57855, 2.734129, 0.0], [0.0, 0.0, 17.374148]], "positions": [[-0.0, 1.822753, 7.0], [0.0, 0.0, 8.576602], [-0.0, 1.822753, 10.374148]]}, "relaxed": {"symbols": ["S", "Mo", "Se"], "cell": [[3.239897, 0.0, 0.0], [-1.619949, 2.805833, 0.0], [0.0, 0.0, 17.215508]], "positions": [[-0.0, 1.870555, 7.0], [-0.0, 0.0, 8.522285], [-0.0, 1.870555, 10.215508]]}}, "alignment": "type I, with both carriers lowest in HfSeS", "barriers_from_first_into_second_eV": {"electron": 0.366, "hole": 0.161}, "stack": {"principal_strains": [[0.0071, 0.0071], [-0.0069, -0.0069]], "spacing_A": 3.355, "rigid_binding_meV_per_A2": 15.45, "rise_of_second_sheet_by_the_dipole_eV": 0.015, "before_relaxing": {"symbols": ["S", "Hf", "Se", "S", "Hf", "Se", "S", "Hf", "Se", "S", "Mo", "Se", "S", "Mo", "Se", "S", "Mo", "Se", "S", "Mo", "Se"], "cell": [[6.434979, 0.0, 0.0], [3.21749, 5.572855, 0.0], [0.0, 0.0, 23.610283]], "positions": [[2.144993, 0.0, 9.992775], [0.0, 0.0, 8.606879], [4.289986, 3.715237, 7.0], [5.362483, 1.857618, 9.992775], [3.21749, 1.857618, 8.606879], [4.289986, -0.0, 7.0], [2.144993, 3.715237, 9.992775], [6.43498, 3.715237, 8.606879], [1.072497, 1.857618, 7.0], [3.527489, 2.027618, 13.394775], [1.918745, 2.956428, 14.91706], [3.527489, 2.027618, 16.610283], [6.744979, 2.027618, 13.394775], [5.136235, 2.956428, 14.91706], [6.744979, 2.027618, 16.610283], [5.136234, 4.814046, 13.394775], [0.31, 0.17, 14.91706], [5.136234, 4.814046, 16.610283], [8.353724, 4.814046, 13.394775], [3.52749, 0.17, 14.91706], [8.353724, 4.814046, 16.610283]]}, "relaxed": {"symbols": ["S", "Hf", "Se", "S", "Hf", "Se", "S", "Hf", "Se", "S", "Mo", "Se", "S", "Mo", "Se", "S", "Mo", "Se", "S", "Mo", "Se"], "cell": [[6.434979, 0.0, 0.0], [3.21749, 5.572855, 0.0], [0.0, 0.0, 23.558946]], "positions": [[2.145178, 0.00356, 9.968839], [-0.000334, 0.000368, 8.599567], [4.289742, 3.715229, 7.000799], [5.361543, 1.857307, 9.974671], [3.216696, 1.85764, 8.599098], [4.290061, -0.000276, 7.000546], [8.579587, 3.712052, 9.972754], [6.434977, 3.714854, 8.598873], [1.071459, 1.85788, 7.0], [3.526431, 2.027479, 13.323455], [1.919406, 2.957451, 14.856444], [3.527897, 2.027871, 16.558294], [6.748916, 2.028085, 13.325481], [5.136464, 2.954392, 14.856914], [6.745927, 2.027887, 16.558368], [5.135503, 4.809328, 13.332326], [0.310207, 0.17032, 14.857131], [5.136674, 4.813863, 16.558946], [8.352668, 4.817653, 13.328398], [3.526545, 0.170393, 14.857091], [8.354161, 4.814742, 16.558564]]}}, "notes_on_the_results": {"warnings": ["One barrier is too near zero for this method to settle the type of alignment."]}, "run_times": ["r²SCAN+rVV10 relaxation of a free sheet in VASP, on 9×9 k-points (3 atoms): 1,118 s on 16 vCPUs (AMD EPYC).", "r²SCAN and HSE06 bands of a free sheet in VASP, on 12×12 k-points (3 atoms): 145 s on 16 vCPUs (Intel Xeon).", "r²SCAN bands of a free sheet with spin–orbit coupling in VASP, on 24×24 k-points (3 atoms): 318 s on 16 vCPUs (Intel Xeon).", "r²SCAN+rVV10 relaxation of a free sheet in VASP, on 10×10 k-points (3 atoms): 259 s on 16 vCPUs (AMD EPYC).", "r²SCAN and HSE06 bands of a free sheet in VASP, on 18×18 k-points (3 atoms): 279 s on 16 vCPUs (Intel Xeon).", "r²SCAN bands of a free sheet with spin–orbit coupling in VASP, on 36×36 k-points (3 atoms): 435 s on 16 vCPUs (Intel Xeon).", "r²SCAN+rVV10 search for the stack's spacing in VASP, on 4×4 k-points (21 atoms): 604 s on 16 vCPUs (AMD EPYC).", "r²SCAN+rVV10 relaxation of the stack in VASP, on 4×4 k-points (21 atoms): 546 s on 16 vCPUs (AMD EPYC).", "r²SCAN+rVV10 energy and dipole of the stack in VASP, on 4×4 k-points (21 atoms): 252 s on 16 vCPUs (AMD EPYC).", "r²SCAN+rVV10 energy and dipole of the stack's lower sheet in VASP, on 4×4 k-points (9 atoms): 228 s on 16 vCPUs (AMD EPYC).", "r²SCAN+rVV10 energy and dipole of the stack's upper sheet in VASP, on 4×4 k-points (12 atoms): 200 s on 16 vCPUs (AMD EPYC)."]}